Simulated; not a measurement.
{"formula": "Cs4OAt2", "space_group": "I4/mmm", "property": "spin–orbit splittings at the band edges", "method": {"name": "r²SCAN with spin–orbit coupling", "program": "dft", "known_error": "In our tests on 11 semiconductors with no atom heavier than tellurium, r²SCAN's split-off energies were typically 5% under the measured ones (in Carrier and Wei, arXiv:cond-mat/0403409), while its gaps are usually too narrow, and its spin splittings have had only one test against measurement (Sakano et al., arXiv:1205.3005)."}, "notes": ["The bands, and so the gap, were made self-consistent with spin–orbit coupling, with no atom moved.", "The crystal has an inversion, which with time reversal keeps every level twofold, so no band's spins are split.", "The remaining notes are on the crystal's structure and ground state.", "Nearly all the compounds of At from which the hull is built are copies of like elements' compounds, so a missing competing phase is likelier than usual.", "Spin–orbit coupling, left out unless a result names it, is strong in At. In our r²SCAN tests it raised four astatides' formation energies by 0.2 eV per At atom, lowered KAtF₄'s by as much, and narrowed the astatides' gaps by up to 0.9 eV."], "caution": "The crystal's structure or ground state is in some doubt; see the notes after the results.", "structure": {"cell": {"a": 5.85, "c": 19.194}, "sites": [["Cs", "4c", 0, 0.5, 0], ["Cs", "4e", 0, 0, 0.1452], ["O", "2a", 0, 0, 0], ["At", "4e", 0, 0, 0.3554]], "relaxed_in": "r²SCAN+rVV10", "starting_structure": "a guess, made by putting other elements into another crystal's structure, with its cell estimated from like compounds, by learned potentials and a fit to DFT's volumes"}, "values": {"r²SCAN_gap_without_the_coupling_eV": 1.08, "r²SCAN_gap_with_the_coupling_eV": 1.07, "valence_top_at": "Γ", "conduction_bottom_at": "Γ", "valence_spin_splitting_meV": 0, "valence_spin_splitting_coefficient_α_eV_Å": 0, "conduction_spin_splitting_meV": 0, "conduction_spin_splitting_coefficient_α_eV_Å": 0}, "ground_state": {"method": "r²SCAN+rVV10", "program": "dft", "energy_above_hull_meV_per_atom": 39, "magnetic_order": "none"}, "notes_on_the_results": {"notes": ["Without the coupling, neither edge is a threefold level that lies clear of the other bands, so no split-off energy is given.", "The remaining notes are on the crystal's structure and ground state.", "At its size, the gap in r²SCAN+rVV10 is typically 20 to 40% too narrow, by our tests, and can be under half the real one."]}, "run_times": {"this_property": ["r²SCAN single point, 2 runs (7 atoms): 12 s (32 k-points) and 20 s (147 k-points) on 4 vCPUs (Intel Xeon).", "r²SCAN single point with band energies, 6 runs (7 atoms, 32 k-points): from 14 s (bands at 4 k-points) to 26 s (bands at 39 k-points) on 4 vCPUs (Intel Xeon), summing to 98 s.", "r²SCAN+SOC single point with band energies (7 atoms, 32 k-points, with a search for the band edges over many further k-points): 2.0 min on 16 vCPUs (Intel Xeon).", "Together these used 41 vCPU-minutes."]}}